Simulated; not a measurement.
{"material": "amorphous Bi₆₅Ta₂₂W₁₃ oxide", "nominal_atomic_percent": {"Bi": 22.3, "O": 65.69, "Ta": 7.55, "W": 4.46}, "how_its_cells_were_made": "The learned potential PET-MAD-S 1.6 cooled 6 melts of about 100 atoms (starting temperature 3500 to 4500 K) at 76 to 99 K/ps, with its pressure corrected to DFT's, to 45% of their starting temperature, and then to 300 K in a few ps. VASP, in r²SCAN+rVV10 without spin, then relaxed each glass's atoms and volume at 0 K. Springs kept the hot anions from pairing. So fast a quench leaves more disorder than a real glass has, and the composition may really crystallise or unmix.", "cell": "Number 3 of 6. One cell's values scatter about the glass's.", "atoms_in_the_cell": {"Bi": 22, "O": 65, "Ta": 8, "W": 4}, "structure": {"method": "A learned potential's quench, last relaxed in r²SCAN+rVV10 by our DFT code.", "cubic_cell_side_angstrom": 11.634, "positions_angstrom": {"Bi": [[6.62, 7.33, 3.13], [9.54, 10.96, 1.65], [8.27, 3.47, 10.91], [0.09, 6.56, 6.97], [7.17, 10.13, 10.09], [9.55, 8.55, 4.65], [9.37, 6.3, 0.74], [10.93, 2.03, 7.26], [5.11, 4.24, 8.52], [1.01, 11.61, 10.54], [8.33, 6.88, 8.83], [5.89, 6.94, 11.32], [3.41, 6.11, 2.7], [4.68, 10.25, 1.75], [2.51, 6.63, 9.75], [1.65, 3.62, 5.29], [2.47, 3.13, 1.47], [10.63, 2.45, 3.46], [1.48, 10.41, 6.16], [6.19, 3.62, 2.44], [6.84, 0.31, 7.42], [4.13, 1.03, 4.64]], "O": [[6.33, 3.39, 10.06], [11.59, 9.95, 0.08], [9.29, 5.97, 6.18], [10.68, 5.05, 9.56], [9.13, 3.1, 5.85], [10.4, 10.61, 9.62], [11.48, 7.56, 0.11], [11.53, 1.85, 5.27], [6.34, 1.38, 4.47], [3.32, 1.02, 2.52], [9.21, 0.62, 7.34], [2.3, 7.19, 6.87], [11.54, 7.29, 4.96], [10.04, 9.37, 2.83], [8.07, 10.12, 8.08], [7.24, 4.57, 7.47], [5.0, 6.55, 7.28], [2.65, 7.36, 0.13], [10.19, 6.42, 2.75], [3.55, 4.54, 6.43], [1.36, 5.1, 2.08], [11.54, 2.22, 9.83], [7.21, 1.65, 0.2], [1.72, 11.51, 4.42], [5.28, 9.27, 11.29], [6.9, 0.9, 9.42], [9.26, 7.85, 10.52], [10.19, 8.54, 8.22], [2.49, 9.93, 11.22], [1.1, 2.33, 2.96], [2.14, 5.79, 4.55], [5.01, 10.85, 3.97], [7.22, 4.8, 4.46], [7.7, 7.5, 1.26], [11.43, 4.43, 4.22], [0.88, 8.32, 9.39], [7.93, 4.26, 1.17], [3.3, 11.48, 6.57], [10.86, 3.78, 0.5], [6.81, 10.56, 2.06], [0.16, 11.52, 7.5], [3.87, 3.95, 2.97], [4.57, 6.8, 4.58], [8.64, 0.55, 3.15], [0.55, 4.54, 6.84], [5.48, 10.48, 8.76], [10.54, 9.92, 5.91], [5.74, 5.67, 2.15], [6.74, 8.02, 9.58], [1.52, 0.97, 0.64], [1.86, 10.12, 2.03], [4.89, 2.75, 0.64], [4.98, 1.82, 7.09], [4.99, 8.22, 2.22], [3.65, 8.35, 9.17], [7.73, 10.1, 4.95], [4.17, 2.2, 9.58], [1.23, 7.68, 2.5], [11.19, 0.37, 2.47], [2.91, 11.41, 9.16], [4.49, 5.65, 10.04], [1.69, 4.38, 10.71], [4.83, 0.12, 11.16], [7.69, 5.64, 10.46], [1.98, 2.23, 7.45]], "Ta": [[10.92, 8.77, 10.16], [9.97, 10.47, 7.69], [3.99, 9.94, 9.97], [1.35, 8.57, 0.84], [1.51, 0.25, 2.53], [7.04, 11.36, 3.8], [0.29, 6.08, 3.37], [3.41, 1.25, 7.98]], "W": [[11.62, 3.88, 10.54], [8.2, 4.59, 5.95], [5.61, 1.74, 10.93], [3.7, 6.3, 6.12]]}}, "density": {"method": "The volume that VASP's r²SCAN+rVV10 gave after the learned potential's quench.", "known_error": "It was 4% from the measured density (root mean square) in 45 oxide glasses and dense films.", "g_per_cm3": 8.25}, "thermal_conductivity": {"method": "Calculated by the harmonic theory of Allen and Feldman, in r²SCAN+rVV10 without spin, by our plane-wave PAW DFT code. That relaxed the cell's atoms again at its volume, to 0.003 eV/Å, and found its force constants by perturbation theory, at 500 eV and Γ. They were interpolated to 4×4×4 wavevectors, with the long-ranged forces of the Born charges. A mode's diffusivity sums its couplings to the others by the heat flux, and we gave that sum's delta function a Gaussian's standard deviation of 0.92 meV, which is four spacings of the lower half of the modes. The modes have Bose–Einstein statistics, and the structure is frozen at every temperature. Anharmonicity, the long free paths of sound waves, any electrons' heat and a film's interfaces are left out.", "known_error": "It usually reads low, and it failed its check on films. For about 55 bulk oxide glasses at room temperature, it gave a median 0.8 of the measured value, and 0.65 to 1.1 for eight in ten. About a quarter of those were measured as diffusivities, which we multiplied by our own heat capacities. For 19 oxide and nitride films the median was 0.8 too, but that range was 0.5 to 1.6, and it predicted the changes between one laboratory's films no better than assuming none. In–Zn and In–Ga–Zn oxides read 0.45 to 0.75, and no oxide of Hf or Zr could be checked. Other temperatures are nearly unchecked, and the cold values can be much lower still, as Si₃N₄'s was at 100 K.", "at_300_k_w_per_m_k": 0.503, "along_x_y_and_z_at_300_k_w_per_m_k": [0.541, 0.493, 0.474], "by_temperature_w_per_m_k": {"100 K": 0.277, "150 K": 0.363, "200 K": 0.425, "250 K": 0.47, "300 K": 0.503, "400 K": 0.543, "500 K": 0.566, "600 K": 0.579}}, "dielectric_response": {"method": "Perturbation theory in r²SCAN+rVV10 by our DFT code, on a shifted 2×2×2 mesh, with the ions' part from the harmonic modes at Γ. One soft mode can dominate that part in a cell.", "known_error": "These weren't themselves checked against measurements. In 356 oxide cells both constants were a median 2% above those of a method in VASP, whose static constant erred by about 25% against measured oxides. That one was 1.6 to 1.8 times too high for five of nine films with much La or Zr, and only 0.4 to 0.6 of the four highest measured constants, those of Nb₂O₅, SrTa₂O₆, LaLuO₃ and a bismuth borate.", "electronic_dielectric_constant": 4.82, "static_dielectric_constant": 32.1, "mean_born_charges_e": {"Bi": 4.24, "O": -2.48, "Ta": 5.96, "W": 5.03}}, "run_times": ["r²SCAN+rVV10 relaxation, perturbation theory with a field and Allen–Feldman sums in our DFT code (99 atoms): 800 s on 16 vCPUs (AMD EPYC)."]}